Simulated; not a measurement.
{"formula": "AgInSnSe4", "space_group": "Imma", "property": "refractive index and optical absorption", "method": {"name": "r²SCAN+rVV10 by independent particles, moved to HSE06's gap, without excitons, local fields, phonons or spin–orbit coupling", "program": "dft", "known_error": "In our tests on 54 crystals with direct gaps over 1.2 eV, it missed the refractive index measured below the gap by 3% on average, while Abbe numbers were about a quarter too high, and absorption near the edge was often only half the measured."}, "notes": ["The onsets share the error of HSE06's gap. In our tests on 80 compounds of Cu or Ag, HSE06 missed the measured gap by 0.35 eV on average, and was usually too narrow.", "The remaining notes are on the crystal's structure and ground state.", "r²SCAN+rVV10 puts Cu's and Ag's filled d levels too high, so such a compound's gap is typically 0.6 to 1.1 eV too narrow, and can close."], "caution": "Some of these results are doubtful; see the notes after them.", "structure": {"cell": {"a": 7.981, "b": 8.007, "c": 11.278}, "sites": [["Ag", "4e", 0, 0.25, 0.6331], ["In", "4c", 0.25, 0.25, 0.25], ["Sn", "4a", 0, 0, 0], ["Se", "8h", 0, 0.0168, 0.2386], ["Se", "8i", 0.2349, 0.25, 0.004]], "relaxed_in": "r²SCAN+rVV10", "starting_structure": "a calculated one from the Alexandria database"}, "values": {"refractive_index_at_long_wavelengths": 3.1, "electronic_permittivity": 9.6, "refractive_index_at_589_nm": 3.07, "refractive_index_at_589_nm_by_polarisation": {"along a": 2.93, "along b": 3.17, "along c": 3.11}, "birefringence_at_long_wavelengths": 0.027, "birefringence_at_589_nm": 0.244, "abbe_number": null, "onset_of_direct_absorption_at_1_per_μm_eV": 0.89, "onset_above_band_gap_eV": 0.27, "onset_of_direct_absorption_at_10_per_μm_eV": 2.0, "direct_absorption_at_589_nm_per_μm": 12, "efficiency_of_an_ideal_solar_cell_0.5_μm_thick_by_direct_absorption_percent": 16.5}, "ground_state": {"method": "r²SCAN+rVV10", "program": "dft", "energy_above_hull_meV_per_atom": 0, "magnetic_order": "none"}, "notes_on_the_results": {"notes": ["Every transition is moved up by 0.40 eV, which makes the least direct gap 0.83 eV, as in HSE06. The band gap in HSE06 is 0.62 eV, and without phonons nothing is absorbed between the two.", "The transition across r²SCAN+rVV10's least direct gap, at Γ, is allowed: its Kane energy 2|p|²/m is 1.63 eV, as a mean over polarisations (0.00 along a, 4.9 along b and 0.00 along c). Another strong transition lies only 0.06 eV higher, and isn't counted.", "The polarisations' onsets lie close together: their spread, from where one reaches 1 per μm to where all do, is 0.04 eV.", "Up to 8 eV, the mean ε₂, smoothed, has a peak of 13 at 4.8 eV.", "Light of 589 nm lies above the direct gap, so the index there is the real part of a complex one, which we haven't tested and which can change fast with the wavelength. The mean index doesn't rise from 656 nm to 486, where it is 3.08 and 3.08, so it has no Abbe number.", "Sunlight (AM1.5G) offers 61.5 mA/cm² above the band gap of 0.62 eV, of which a film 500 nm thick on a mirror, with no reflection at its front, absorbs 51.6 by direct transitions. With only the radiative loss of a perfect absorber with that gap, a film's efficiency would be 16.5%.", "Spin–orbit coupling, which is left out, narrows the least direct gap by 0.11 eV, and may move the onsets by as much."]}, "run_times": {"this_property": ["HSE06 single point with band energies, 2 runs (14 atoms, 48 k-points): 45 s (bands at 6 k-points) and 59 s (bands at 4 k-points) on 16 vCPUs (AMD EPYC).", "HSE06 single point (14 atoms, 48 k-points): 1.8 min on 16 vCPUs (AMD EPYC).", "r²SCAN+rVV10 single point with independent-particle optics (14 atoms, 5×5×5 k-mesh, 66 empty bands): 28 min on 4 vCPUs (AMD EPYC).", "r²SCAN+rVV10 single point with independent-particle optics (14 atoms, 5×5×5 k-mesh, 1 k-point for the optics, 18 empty bands): 18 s on 16 vCPUs (AMD EPYC).", "Together these used 2.9 vCPU-hours."]}}